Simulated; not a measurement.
{"formula": "NaLiSe", "space_group": "Pnma", "property": "electric field gradients and quadrupole couplings", "method": {"name": "r²SCAN", "program": "dft", "known_error": "In our tests on 74 crystals, 83 quadrupole couplings of various elements lay typically 10% from the measured ones, and within 25% four times in five, though small ones can be far off."}, "notes": ["The gradients are for atoms at rest. Vzz is the tensor's principal value of largest size. A coupling is the size of eQVzz/h, for the isotope's tabulated quadrupole moment Q (Stone, IAEA, INDC(NDS)-0833, 2021).", "The remaining notes are on the crystal's structure and ground state.", "The gap in r²SCAN is typically 20 to 30% too narrow, by our tests."], "structure": {"cell": {"a": 7.143, "b": 4.241, "c": 7.718}, "sites": [["Na", "4c", 0.0149, 0.25, 0.1833], ["Li", "4c", 0.1428, 0.25, 0.5715], ["Se", "4c", 0.2777, 0.25, 0.8926]], "relaxed_in": "r²SCAN", "starting_structure": "a calculated one from the Materials Project"}, "values": {"sites": {"Na": {"Vzz_1e21_V_per_m2": 0.39, "asymmetry": 0.22, "Vzz_axis": "at 30° to its shortest bond (to Se)", "isotope": "23Na", "quadrupole_coupling_size_MHz": 0.986, "highest_NQR_line_MHz": 0.497}, "Li": {"Vzz_1e21_V_per_m2": 0.015, "asymmetry": 0.23, "isotope": "7Li", "quadrupole_coupling_size_MHz": 0.014, "highest_NQR_line_MHz": 0.007}, "Se": {"Vzz_1e21_V_per_m2": 1.44, "asymmetry": 0.46}}}, "ground_state": {"method": "r²SCAN", "program": "dft", "energy_above_hull_meV_per_atom": 0, "magnetic_order": "none"}, "run_times": {"this_property": ["r²SCAN single point with electric field gradients (12 atoms, 168 k-points): 12 s on 4 vCPUs (AMD EPYC)."]}}